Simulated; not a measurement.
{"formula": "ZnCr2GeO6", "space_group": "R3", "property": "orbital make-up of the electronic states", "method": {"name": "r²SCAN+U (U = 1 eV on Cr), with Löwdin's projections of the states", "program": "our DFT code", "known_error": "In our tests on eleven compounds of Cr to Ni, VASP's U, which acts on other orbitals than our DFT code's, gave the d states 1 to 9 points more of the valence edge, in one made the lowest empty state another band's, and moved the d states' centre up by up to 0.4 eV and the anion's p down by up to 0.6 in the five where those were compared, while another choice of orbitals often changes a share by 10 to 60% of itself."}, "notes": ["Our DFT code projects the states on free atoms' orbitals, made orthogonal by Löwdin's method, and our own script averages over energy, so counts and shares are approximate.", "A shell's centre is the mean energy of the middle 80% of its filled states, over all its element's atoms, and its marks are the means around their 10% and 90% points. Its count includes its share of the bonds, so a formally empty shell has one too.", "What a shell has below the lowest energy that is counted, as in the 2s bands of N, O and F, is left out, so its count can be short.", "In our tests against measurement (in arXiv:1505.05245 and arXiv:2007.11150), r²SCAN put the d states of Zn and Cd 1.6 to 3.2 eV too high.", "Energies are from the valence-band top, and states are counted down to −12 eV, or −17 for Zn 3d and Ge 4s. A shell may have gaps between its marks, so its centre is a mean and needn't be a level. Weight in a distant band can pull a mark far out, and the centre too.", "The U lowers the filled states of the shell that it acts on and raises the empty ones, so these figures depend on its size.", "The shares of the highest filled and the lowest empty state are means over any states that are degenerate with them. Those within 0.3 eV can differ, since a flatter band nearby can outweigh that state.", "The rest of the states lies in shells that aren't named, such as most elements' outer s, or in no orbital, as between the atoms. Most metals' empty p shells aren't projected on, so their neighbours' counts and shares take in part of that weight.", "The remaining notes are on the crystal's structure and ground state.", "In our tests on oxides, the gap in r²SCAN with a U missed measured ones by 0.5 eV on average, and was about as often too wide as too narrow.", "r²SCAN+U can choose the wrong magnetic order, or give one to a crystal that really has none."], "values": {"filled_shells": {"Zn 3d": {"electrons_per_atom": 9.9, "centre_eV": -4.98, "lower_mark_eV": -6.2, "upper_mark_eV": -2.8}, "Cr 3d": {"electrons_per_atom": 4.1, "centre_eV": -2.22, "lower_mark_eV": -5.6, "upper_mark_eV": -0.3}, "Ge 4s": {"electrons_per_atom": 0.6, "centre_eV": -8.08, "lower_mark_eV": -8.8, "upper_mark_eV": -3.1}, "Ge 4p": {"electrons_per_atom": 0.9, "centre_eV": -5.43, "lower_mark_eV": -6.7, "upper_mark_eV": -2.5}, "O 2p": {"electrons_per_atom": 5.1, "centre_eV": -3.65, "lower_mark_eV": -6.5, "upper_mark_eV": -1.3}}, "shares_within_0.3_eV_of_the_valence_band_top_percent": {"Cr 3d": 54, "O 2p": 40, "Zn 3d": 2, "Ge 4p": 1, "the rest": 3}, "shares_within_0.3_eV_of_the_conduction_band_bottom_percent": {"Cr 3d": 72, "O 2p": 14, "Ge 4p": 1, "Ge 4s": 1, "the rest": 12}, "shares_of_the_highest_filled_state_percent": {"Cr 3d": 52, "O 2p": 43, "Zn 3d": 2, "the rest": 3}, "shares_of_the_lowest_empty_state_percent": {"Cr 3d": 76, "O 2p": 10, "Ge 4s": 1, "Ge 4p": 1, "the rest": 13}, "other_spins_edge_below_the_valence_band_top_eV": 1.05, "other_spins_edge_above_the_conduction_band_bottom_eV": 0.57, "top_and_bottom_have_opposite_spins": false}, "structure": {"cell": {"a": 5.007, "c": 13.548}, "sites": [["Zn", "3a", 0, 0, 0], ["Cr", "3a", 0, 0, 0.2141], ["Cr", "3a", 0, 0, 0.7197], ["Ge", "3a", 0, 0, 0.519], ["O", "9b", 0.0085, 0.3534, 0.791], ["O", "9b", 0.0512, 0.6827, 0.2836]], "relaxed_in": "r²SCAN+U (U = 1 eV on Cr)", "starting_structure": "a calculated one from the Alexandria database"}, "ground_state": {"method": "r²SCAN+U", "program": "our DFT code", "energy_above_hull_meV_per_atom": 66, "magnetic_order": "ferromagnetic"}, "run_times": {"this_property": ["Our DFT code, r²SCAN+U single point with density of states (10 atoms, 6×6×6 k-mesh, 14×14×14 k-mesh for the density of states, spin-polarised): 54 s on 16 vCPUs (AMD EPYC)."]}}